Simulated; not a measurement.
{"formula": "CoV3O8", "space_group": "P1", "property": "effective masses", "method": {"name": "r²SCAN+U without spin–orbit coupling or phonons, as the bare bands' conductivity masses, averaged over each edge's carriers at 300 K", "program": "The DFT code and BoltzTraP2 26.3.1"}, "notes": ["A carrier's mass is the harmonic mean over directions.", "The distance to the next band is the least at one k-point, among the states within 0.1 eV of the edge.", "The moments are held in their order, which a real crystal may have lost at 300 K. Another order, even of nearly the same energy, can halve or double a heavy mass.", "Values are capped at 50 mₑ. A heavier mass is only rough, and the interpolation's noise can make it far too light.", "These masses can depend strongly on the U, and with the same U two codes differed by a quarter in one of our tests. Real carriers in such a crystal may hop as small polarons, which are left out.", "The remaining notes are on the crystal's structure and ground state.", "In our tests on oxides, the gap in r²SCAN with a U missed measured ones by 0.5 eV on average, and was about as often too wide as too narrow.", "r²SCAN+U can choose the wrong magnetic order, or give one to a crystal that really has none."], "caution": "Some of these results are doubtful; see the notes after them.", "values": {"electron_mass_mₑ": 13, "electron_masses_by_direction_mₑ": {"at 8° from [110]": 7.7, "at 13° from [1−1−1]": 16, "at 13° from [1−11]": 31}, "electron_density_of_states_mass_mₑ": 7.0, "effective_density_of_conduction_states_at_300_K_per_cm3": 4.7e+20, "distance_to_the_next_conduction_band_of_its_spin_eV": 0.14, "hole_mass_mₑ": 5.5, "hole_masses_by_direction_mₑ": {"at 3° from the normal to the ac plane": 3.1, "at 3° from a": 4.8, "along c": "over 50"}, "hole_density_of_states_mass_mₑ": 6.7, "effective_density_of_valence_states_at_300_K_per_cm3": 4.4e+20, "distance_to_the_next_valence_band_of_its_spin_eV": 1.06}, "structure": {"cell": {"a": 5.721, "b": 5.799, "c": 7.907, "alpha": 89.77, "beta": 89.67, "gamma": 89.74}, "sites": [["Co", "1a", 0, 0, 0], ["V", "1a", 0.0654, 0.5022, 0.7488], ["V", "1a", 0.4976, -0.0134, 0.2528], ["V", "1a", 0.5682, 0.4857, 0.5003], ["O", "1a", 0.0223, 0.2957, 0.8906], ["O", "1a", 0.0504, 0.7608, 0.8366], ["O", "1a", 0.2278, 0.9835, 0.1771], ["O", "1a", 0.3449, 0.4632, 0.6534], ["O", "1a", 0.5346, 0.7514, 0.3948], ["O", "1a", 0.5432, 0.2445, 0.3671], ["O", "1a", 0.693, 0.9699, 0.0982], ["O", "1a", 0.8511, 0.4822, 0.5884]], "relaxed_in": "r²SCAN+U (U = 2.3 eV on Co and 1 eV on V)", "starting_structure": "a calculated one from the Alexandria database"}, "ground_state": {"method": "r²SCAN+U", "program": "dft", "energy_above_hull_meV_per_atom": 78, "magnetic_order": "antiferromagnetic"}, "notes_on_the_results": {"notes": ["Holes: 3.06 mₑ at 3° from the normal to the ac plane, 4.82 at 3° from a and 110 along c, with a harmonic mean of 5.52. Their density-of-states mass, with all bands and valleys, is 6.70 mₑ. At the edge's own wavevector, the next band of its spin lies 1.25 eV lower. Among the states within 0.1 eV of the edge, that vertical distance falls to about 1.06 eV.", "The gap of these bands, 0.85 eV, is well under HSE06's, 2.20, but HSE06 can overstate the gaps of such compounds, so either may be the nearer.", "The magnetic cell is twice as large as the crystal's primitive cell. That folds the bands, so the next band can be the same one, brought from another wavevector.", "The remaining notes are on the crystal's structure and ground state.", "The crystal lies 78 meV per atom above another structure of this formula, one from the Materials Project in space group Iba2."], "on_the_method": {"known_error": "We have no test on magnets or on bands as narrow as its electrons' and holes', whose masses depend strongly on the functional and the U, and whose real carriers often hop as small polarons."}}, "run_times": {"this_property": ["r²SCAN+U single point with band energies, 5 runs (24 atoms, 90 k-points, spin-polarised): from 78 s (bands at 62 k-points) to 4.0 min (bands at 320 k-points) on 16 vCPUs (AMD EPYC), summing to 13 min.", "BoltzTraP2, band interpolation and Boltzmann transport (24 atoms, 8 bands, 364 irreducible k-points): 6 s on 4 vCPUs (AMD EPYC).", "Together these used 3.5 vCPU-hours."]}}